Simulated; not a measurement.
{"formula": "V3Ru4Si", "space_group": "R-3m", "property": "magnetocrystalline anisotropy and orbital moments", "method": {"name": "r²SCAN with spin–orbit coupling, in the projected form, by second variation, summed by tetrahedra", "program": "dft", "known_error": "On 20 ferromagnetic metals in our tests, given their measured structures and orders, it had the measured easy direction for 16 and the anisotropy constant within a factor of two for 10, but another order can reverse its sign. r²SCAN has no unique form for spins that can tilt. On 60 random magnets with small cells, in the DFT code but with smearing, older PAW data and coarser k-meshes, the spin–orbit part in its multicollinear form, which we trust less, differed from the projected form's by a median of 21%, and had the other sign for 6. In the projected form, second variation came within 10% of self-consistent runs for 56 of the 58 of those that had both."}, "notes": ["The anisotropy is for 0 K, and includes the dipolar energy. We haven't tested the orbital moments against measurements.", "An element's sites are numbered as they come in the structure.", "The remaining notes are on the crystal's structure and ground state.", "r²SCAN can give a metal moments that are too large, or that the real one lacks, and can choose the wrong order."], "values": {"anisotropy_constant_MJ_per_m3": 0.2, "anisotropy_energy_meV_per_magnetic_atom": 0.13, "easy_axis": "c", "direction_is_clear_of_the_k_point_error": true, "spin_magnetisation_T": 0.19, "orbital_moments_μB": {"spins along c": {"V1": 0.006, "V2": -0.009, "Ru1": 0.006, "Ru2": -0.007}, "spins along a": {"V1": -0.005, "V2": 0.0, "Ru1": 0.004, "Ru2": -0.005}}}, "structure": {"cell": {"a": 4.181, "c": 20.723}, "sites": [["V", "3a", 0, 0, 0], ["V", "6c", 0, 0, 0.2524], ["Ru", "6c", 0, 0, 0.1272], ["Ru", "6c", 0, 0, 0.3793], ["Si", "3b", 0, 0, 0.5]], "relaxed_in": "r²SCAN", "starting_structure": "a calculated one from the Alexandria database"}, "ground_state": {"method": "r²SCAN", "program": "dft", "energy_above_hull_meV_per_atom": 0, "magnetic_order": "ferromagnetic"}, "notes_on_the_results": {"notes": ["Spin–orbit coupling is added to the collinear state by second variation. In r²SCAN the spin moments within atomic spheres are V1 0.92, V2 0.38, Ru1 −0.07 μB. The magnetic atoms are taken to be those of V1.", "The easy axis is c. Spins at right angles to it, along a, cost 0.129 meV per magnetic atom more, so K = 0.198 MJ/m³, to within about 0.027 from the k-points and how they are summed.", "In meV per magnetic atom, the energy along a less that along c is made of +0.100 from spin–orbit coupling in second variation with smearing, +0.035 from removing the smearing and −0.006 from the dipolar fields between the atoms (without a sample's shape). Half the change in each element's spin–orbit energy is V −0.046, Ru +0.147, Si +0.000. That splits what two elements cause together equally between them, and would add up to the first part if second order were exact.", "Orbital moments are means over a site's atoms, projected on orthogonalised (Löwdin) atomic orbitals, in second variation, and positive where parallel to the atom's spin.", "The anisotropy field 2|K|/M would be 2.57 T and the hardness 2.58, but no field, magnetic hardness or energy product is given as a value where μ₀M is under 0.2 T.", "The dipolar part is summed over the spin density of the run without spin–orbit coupling. It leaves out each atom's field on itself, taking an atom to be all the points that lie nearest to it.", "In its projected form, r²SCAN sees the spin density only along the direction that is being tested, so a tilt of the spins away from that direction has no exchange field.", "The finest k-mesh has 3,136 points. The directions' energies are summed on it by tetrahedra, which have no smearing but converge more slowly with the k-mesh. The density, the spin and orbital moments and the elements' shares have a Gaussian smearing of 0.1 eV. The PAW data and the cutoff, of 495 eV, are the defaults of the DFT code."]}, "run_times": {"this_property": ["r²SCAN single point (8 atoms, 392 k-points, spin-polarised): 15 s on 4 vCPUs (Intel Xeon).", "NumPy and SciPy, dipolar sum over the spin density: 3 s on 4 vCPUs (Intel Xeon).", "r²SCAN single point with force-theorem magnetic anisotropy, continued from the converged state, 2 runs (8 atoms, 392 k-points, spin-polarised): 32 s and 2.1 min (3,136-point k-mesh for the non-self-consistent bands) on 4 vCPUs (Intel Xeon).", "Together these used 12 vCPU-minutes."]}}